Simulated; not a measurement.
{"formula": "LiCu2TaSe4", "space_group": "P-42m", "property": "spin–orbit splittings at the band edges", "method": {"name": "r²SCAN with spin–orbit coupling", "program": "dft", "known_error": "In our tests on 11 semiconductors with no atom heavier than tellurium, r²SCAN's split-off energies were typically 5% under the measured ones (in Carrier and Wei, arXiv:cond-mat/0403409), while its gaps are usually too narrow, and its spin splittings have had only one test against measurement (Sakano et al., arXiv:1205.3005)."}, "notes": ["The bands, and so the gap, were made self-consistent with spin–orbit coupling, with no atom moved.", "Coordinates of k are in the reciprocal axes of the conventional cell.", "The remaining notes are on the crystal's structure and ground state.", "r²SCAN+rVV10 puts Cu's and Ag's filled d levels too high, so such a compound's gap is typically 0.6 to 1.1 eV too narrow, and can close."], "structure": {"cell": {"a": 5.605, "c": 6.143}, "sites": [["Li", "1a", 0, 0, 0], ["Cu", "2f", 0.5, 0, 0.5], ["Ta", "1c", 0, 0, 0.5], ["Se", "4n", 0.2495, 0.2495, 0.2697]], "relaxed_in": "r²SCAN+rVV10", "starting_structure": "a calculated one, made by putting other elements into a structure from the Materials Project or the Crystallography Open Database and relaxing it with the learned potential PET-OMat"}, "values": {"r²SCAN_gap_without_the_coupling_eV": 1.69, "r²SCAN_gap_with_the_coupling_eV": 1.67, "valence_top_at": "A", "conduction_bottom_at": "near k = (0.5, 0.04, 0)", "valence_spin_splitting_meV": 0, "valence_spin_splitting_coefficient_α_eV_Å": "under 0.05", "conduction_spin_splitting_meV": 29, "conduction_spin_splitting_coefficient_α_eV_Å": 0.32}, "ground_state": {"method": "r²SCAN+rVV10", "program": "dft", "energy_above_hull_meV_per_atom": 20, "magnetic_order": "none"}, "notes_on_the_results": {"notes": ["Without the coupling, neither edge is a threefold level that lies clear of the other bands, so no split-off energy is given.", "Spins at the valence edge: the band's two branches lie within 1 meV of each other. Near A they have no splitting that is linear in k, or one with a coefficient under 0.05 eV Å. The fit gives about 0.009, which is too small to be resolved here.", "Spins at the conduction edge: the band's two branches lie 29 meV apart. The edge lies 0.047 Å⁻¹ from X, where time reversal makes them meet, and 6.0 meV lower than the band there. Near X they part by 2αk, with a linear coefficient α of 0.32 eV Å along [0 1 0], 0.23 along [0 0 1], and next to nothing at right angles to both. The spins turn the opposite way to k as k goes round the point, in Dresselhaus's pattern. Their component along any one axis makes up at most 65% of their squared length, with each direction of k weighted by its splitting squared. The points that are equivalent to it, or nearly, have other axes, and over them all the share is 34%. Rashba's pattern makes up 0% of the spins' squared length, with the same weights."]}, "run_times": {"this_property": ["r²SCAN single point, 2 runs (8 atoms): 13 s (48 k-points) and 13 s (192 k-points) on 4 vCPUs (Intel Xeon).", "r²SCAN single point with band energies, 2 runs (8 atoms, 48 k-points): 13 s (bands at 10 k-points) and 17 s (bands at 40 k-points) on 4 vCPUs (Intel Xeon).", "r²SCAN+SOC single point with band energies (8 atoms, 48 k-points, with a search for the band edges over many further k-points): 21 s on 16 vCPUs (Intel Xeon).", "Together these used 9.3 vCPU-minutes."]}}